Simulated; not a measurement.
{"formula": "NiPd3Ga2", "space_group": "Ibam", "property": "optical response and colour of a metal", "method": {"name": "r²SCAN", "program": "dft", "known_error": "In our tests on 21 metals, its reflectance near 633 nm missed the measured one by 4 percentage points in the median, but by 19 to 28 in copper, TiN and AuAl₂, and in an earlier test by 38 in VN."}, "notes": ["The spectrum is that of independent particles, without local fields or spin–orbit coupling. The free electrons' damping isn't calculated, but taken as 0.1 eV. The transitions between bands are smeared by 0.1 eV, and their lifetimes, which would smooth peaks and dips, are left out.", "A reflectance is a flat surface's at normal incidence, and the colour is that of its mirror reflection in daylight. They and ε are means over polarisations. The film is free-standing and has that mean ε, and the sunlight is AM1.5G. The sphere is far smaller than the wavelength, and a value for a range is a mean over photon energy.", "The lowest plasmon is taken as the first energy at which ε₁ rises through zero with an ε₂ under 2, or under 5 if that zero is sharp."], "values": {"unscreened_plasma_energy_of_free_electrons_eV": 5.56, "least_unscreened_plasma_energy_over_polarisations_eV": 5.43, "polarisation_of_plasmon_and_onset": "none, as they are those of the mean ε", "lowest_plasmon_eV": null, "interband_onset_eV": null, "reflectance_percent": {"450 nm": 47, "550 nm": 52, "633 nm": 55, "650 nm": 56}, "permittivity_at_633_nm": {"ε1": -3.0, "ε2": 18}, "interband_ε2": {"0.5 eV": 45, "0.75 eV": 21, "1 eV": 16, "1.25 eV": 13, "1.5 eV": 13, "2 eV": 17, "3 eV": 12, "5 eV": 7.8}, "plasmonic_quality_−ε1/ε2_at_633_nm": 0.17, "colour_CIELAB": {"L*": 77, "a*": 2, "b*": 5, "C*": 5}, "sunlight_absorbed_by_an_opaque_piece_percent": 41, "daylight_through_a_10_nm_film_percent": 29, "width_of_hyperbolic_range_eV": 0.0, "absorption_of_a_small_sphere_in_water_um2_per_um3": {"400 to 700 nm": 18, "700 to 1350 nm": 7.6}, "mean_interband_ε2_from_800_to_2500_nm": 19}, "structure": {"cell": {"a": 5.127, "b": 12.992, "c": 5.162}, "sites": [["Ni", "4a", 0, 0, 0.25], ["Pd", "4b", 0.5, 0, 0.25], ["Pd", "8j", 0.2374, 0.3199, 0], ["Ga", "8j", 0.2271, 0.1298, 0]], "relaxed_in": "r²SCAN", "starting_structure": "a calculated one from the Alexandria database"}, "ground_state": {"method": "r²SCAN", "program": "dft", "energy_above_hull_meV_per_atom": 90, "magnetic_order": "none"}, "notes_on_the_results": {"notes": ["The free electrons' plasma energy is 5.56 eV (5.5 along a, 5.4 along b and 5.7 along c). The mean ε₁ first rises through zero at 1.55 eV, but with an ε₂ of 14 that is too damped to count as a plasmon. The mean ε has no plasmon up to 24 eV.", "Up to 8 eV, the mean ε₂ of the transitions between bands has a local peak of 21 at 1.8 eV. It is already over 1 at 0.3 eV, the lowest energy that is looked at, so no onset is given.", "At 633 nm, depending on the polarisation, it reflects 53% along a, 60% along b and 53% along c, a contrast of 8 points by the unrounded values.", "Between 0.5 and 5 eV, a small sphere of it in water absorbs with its most prominent peak at 1.48 eV, where its cross-section for each volume is 11 μm² per μm³ and ε is 0.28 + 12i for the polarisation that absorbs most. By 5 eV that cross-section has risen further, to 63. The sphere's plasmon needs ε₁ near −3.5 and a small ε₂.", "From 2.37 eV to 3.20 eV, ε₁ is negative for one polarisation and positive for another, and that is the widest of several such stretches. But to count as hyperbolic it has to be larger in size than ε₂ in both, and no such range is 0.05 eV wide. Within that stretch it comes nearest at 2.61 eV, where ε is 2.3 + 13i along a, −2.5 + 14i along b and −0.50 + 12i along c."]}, "run_times": {"this_property": ["r²SCAN single point with independent-particle optics (12 atoms, 432 k-points, 194 bands, k·p interpolation between the k-points): 5.1 min on 4 vCPUs (Intel Xeon)."]}}